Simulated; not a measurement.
{"formula": "BaSrAg3", "space_group": "Cmcm", "property": "optical response and colour of a metal", "method": {"name": "r²SCAN", "program": "dft", "known_error": "In our tests on 21 metals, its reflectance near 633 nm missed the measured one by 4 percentage points in the median, but by 19 to 28 in copper, TiN and AuAl₂, and in an earlier test by 38 in VN."}, "notes": ["The spectrum is that of independent particles, without local fields or spin–orbit coupling. The free electrons' damping isn't calculated, but taken as 0.1 eV. The transitions between bands are smeared by 0.1 eV, and their lifetimes, which would smooth peaks and dips, are left out.", "A reflectance is a flat surface's at normal incidence, and the colour is that of its mirror reflection in daylight. They and ε are means over polarisations. The film is free-standing and has that mean ε, and the sunlight is AM1.5G. The sphere is far smaller than the wavelength, and a value for a range is a mean over photon energy.", "r²SCAN puts the filled d bands of Ag too high, so any transitions from them begin too low, in a true metal by some tenths of an eV.", "The lowest plasmon is taken as the first energy at which ε₁ rises through zero with an ε₂ under 2, or under 5 if that zero is sharp. The strongest peak of energy loss can lie far higher."], "structure": {"cell": {"a": 4.395, "b": 29.095, "c": 4.79}, "sites": [["Ba", "4c", 0, 0.0726, 0.25], ["Sr", "4c", 0, 0.7958, 0.25], ["Ag", "4c", 0, 0.379, 0.25], ["Ag", "4c", 0, 0.4754, 0.25], ["Ag", "4c", 0, 0.6743, 0.25]], "relaxed_in": "r²SCAN", "starting_structure": "a calculated one from the Alexandria database"}, "values": {"unscreened_plasma_energy_of_free_electrons_eV": 3.71, "least_unscreened_plasma_energy_over_polarisations_eV": 3.21, "polarisation_of_plasmon_and_onset": "along c", "lowest_plasmon_eV": 4.25, "interband_onset_eV": null, "width_of_clear_window_above_plasmon_eV": 0.0, "reflectance_percent": {"450 nm": 56, "550 nm": 58, "633 nm": 60, "650 nm": 60}, "permittivity_at_633_nm": {"ε1": -7.2, "ε2": 10}, "interband_ε2": {"0.5 eV": 43, "0.75 eV": 28, "1 eV": 22, "1.25 eV": 25, "1.5 eV": 19, "2 eV": 10, "3 eV": 4.1, "5 eV": 3.0}, "plasmonic_quality_−ε1/ε2_at_633_nm": 0.68, "colour_CIELAB": {"L*": 81, "a*": 0, "b*": 3, "C*": 3}, "sunlight_absorbed_by_an_opaque_piece_percent": 38, "daylight_through_a_10_nm_film_percent": 43, "width_of_hyperbolic_range_eV": 0.0, "absorption_of_a_small_sphere_in_water_um2_per_um3": {"400 to 700 nm": 40, "700 to 1350 nm": 7.1}, "mean_interband_ε2_from_800_to_2500_nm": 26}, "ground_state": {"method": "r²SCAN", "program": "dft", "energy_above_hull_meV_per_atom": 7, "magnetic_order": "none"}, "notes_on_the_results": {"notes": ["The free electrons' plasma energy is 3.71 eV (3.2 along a, 3.6 along b and 4.2 along c). The plasmon is given for light polarised along c, where the crystal conducts best. With the transitions between bands, the lowest plasmon lies at 4.25 eV, where that polarisation's ε₁ rises through zero and ε₂, with the free electrons' part, is 2.0. By axis, the lowest plasmons are: 7.82 eV (a zero at 4.23 eV is too damped) along a, 7.68 eV (a zero at 4.26 eV is too damped) along b and 4.25 eV along c.", "Up to 8 eV, the mean ε₂ of the transitions between bands has a local peak of 3.7 at 5.6 eV. For light polarised along c, the ε₂ of the transitions between bands is already over 1 at 0.3 eV, the lowest energy that is looked at, so no onset is given. It is over 1 at the plasmon, so no clear window, in which it would stay under 1, opens there.", "At 633 nm, by axis, ε is −2.7 + 9.8i along a, −11 + 9.6i along b and −7.6 + 12i along c. Depending on the polarisation, it reflects 49% along a, 71% along b and 61% along c, a contrast of 22 points.", "Between 0.5 and 5 eV, a small sphere of it in water absorbs with its most prominent peak at 3.36 eV, where its cross-section for each volume is 103 μm² per μm³ and ε is −3.0 + 2.3i for the polarisation that absorbs most. The sphere's plasmon needs ε₁ near −3.5 and a small ε₂.", "From 5.55 eV to 5.98 eV, ε₁ is negative for one polarisation and positive for another, and that is the widest of several such stretches. But to count as hyperbolic it has to be larger in size than ε₂ in both, and no such range is 0.05 eV wide. Within that stretch it comes nearest at 5.81 eV, where ε is 0.30 + 4.0i along a, −0.21 + 3.5i along b and −0.21 + 2.9i along c."]}, "run_times": {"this_property": ["r²SCAN single point with independent-particle optics (10 atoms, 200 k-points, 181 bands, k·p interpolation between the k-points): 3.1 min on 4 vCPUs (AMD EPYC)."]}}